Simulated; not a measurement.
{"material": "amorphous Ti₅₇Cu₃₃B₁₀", "family": "amorphous metals", "design": {"base": "Ti", "second": "B", "second_percent": 10, "third": "Cu", "third_percent": 33, "fourth": null, "fourth_percent": 0}, "nominal_atomic_percent": {"B": 10.0, "Cu": 33.0, "Ti": 57.0}, "method": "The learned potential PET-MAD-S 1.6 cooled 6 melts of about 100 atoms (starting temperature 2700 to 3100 K) at 74 to 85 K/ps, with its pressure corrected to DFT's, to 45% of their starting temperature, and then to 300 K in a few ps. r²SCAN then relaxed each glass's atoms and volume at 0 K. So fast a quench leaves more disorder than a real glass has, and the composition may really crystallise or unmix. VASP then calculated the cells in r²SCAN at one k-point, without spin. A cell counts as relaxed if no force is over 0.15 eV/Å. A learned potential proposes how the ions follow a strain, and directions in which it slides are pinned. That can leave one cell's modulus a fifth too high. The moduli are Voigt's averages, an upper bound. Neighbours are counted within the mean of their solid-angle shells (but within 0.4 Å of the sum of their covalent radii for a pair of B or P with B, Si, P or Ge), and their means are over the atoms. The mean bond length averages each kind of bond's median. In the list of neighbours alone, the pairs of Ti with any metal are instead counted up to the first minimum in each pair's radial distribution function, pooled over our metallic glasses: 3.60 Å for Cu–Ti and 3.84 Å for Ti–Ti. Those minima are broad, and cutoffs that were 0.1 Å shorter would lower the count around Ti by 3%. The longest of those pairs needn't touch. The solid-angle shells leave out a large atom's furthest neighbours, so the mean coordination number is under this list's average of 13.2, and the mean bond length is shorter than it would be over this list's pairs. Counts up to those minima weren't in the check against measurements. The formation energy is from the elements' crystals and molecules, whose runs had their own cutoff and k-meshes, with no correction.", "check_against_measurements": {"summary": "Against measurements on amorphous metals, this method's mean error, and its root-mean-square error in a change, were: density 3% high and 9% (31 cases); Young's modulus 9% low and 17% (58 cases, and 2 with no value). Over amorphous materials of all sorts, they were 1% high and 2% for 50 bond lengths, and 1% high and 13% for 53 coordination numbers. No formation energy or thermal conductivity was compared. Magnetisations were compared almost only for alloys rich in Fe, Co and Ni. The spins start parallel, so a dilute alloy can keep a moment here and really be no ferromagnet, as Co₄₅Y₅₅ did, with 0.12 T.", "properties": {"density": {"bar": "missed, with an error in a change of 9%, against a bar of 5.5% and 80% for predicting no change", "least_change_taken_as_resolved": "10%"}, "Young's modulus": {"bar": "missed, with an error in a change of 17% (20% among films), against a bar of 11% and 81% for predicting no change", "least_change_taken_as_resolved": "22%"}}}, "density_g_per_cm3": {"mean": 5.79, "standard_error": 0.012, "cells": 6}, "youngs_modulus_gpa": null, "mean_coordination": {"mean": 12.073, "standard_error": 0.055, "cells": 6}, "mean_bond_length_angstrom": {"mean": 2.708, "standard_error": 0.005, "cells": 6}, "formation_energy_ev_per_atom": {"mean": -0.067, "standard_error": 0.003, "cells": 6}, "reuss_lower_bound_on_youngs_modulus_gpa": null, "neighbours": {"B": {"B": {"number": 0.467, "median_distance_angstrom": 1.762}, "Cu": {"number": 1.183, "median_distance_angstrom": 2.255}, "Ti": {"number": 7.15, "median_distance_angstrom": 2.374}}, "Cu": {"B": {"number": 0.359, "median_distance_angstrom": 2.255}, "Cu": {"number": 3.677, "median_distance_angstrom": 2.532}, "Ti": {"number": 7.859, "median_distance_angstrom": 2.717}}, "Ti": {"B": {"number": 1.254, "median_distance_angstrom": 2.374}, "Cu": {"number": 4.55, "median_distance_angstrom": 2.717}, "Ti": {"number": 8.988, "median_distance_angstrom": 2.956}}}, "notes_on_the_results": {"why_null": "Values of youngs_modulus_gpa and reuss_lower_bound_on_youngs_modulus_gpa that aren't known to be sound are left out."}, "run_times": ["melt and quench on the learned potential PET-MAD-S 1.6 (with VASP's single points, to correct its pressure), 6 runs (98 to 102 atoms): 4,735 to 5,309 s each on 4 vCPUs (AMD EPYC, Intel Xeon).", "r²SCAN relaxation in VASP, 6 runs (98 to 102 atoms): 1,056 to 4,249 s each on 16 vCPUs (AMD EPYC).", "r²SCAN elastic constants in VASP, 6 runs (98 to 102 atoms): 1,648 to 2,912 s each on 16 vCPUs (AMD EPYC, Intel Xeon)."]}